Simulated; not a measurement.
{"formula": "ErRuSi", "space_group": "Pnma", "property": "electric field gradients and quadrupole couplings", "method": {"name": "r²SCAN", "program": "our DFT code", "known_error": "In our tests on 74 crystals, 83 quadrupole couplings of various elements lay typically 10% from the measured ones, and within 25% four times in five, though small ones can be far off."}, "notes": ["The gradients are for atoms at rest. Vzz is the tensor's principal value of largest size. A coupling is the size of eQVzz/h, for the isotope's tabulated quadrupole moment Q (Stone, IAEA, INDC(NDS)-0833, 2021).", "In our tests on five metals of lanthanides with 4f in the core, each relaxed in both codes, our DFT code's and VASP's gradients at atoms other than the lanthanide and Pt differed by up to a quarter, and small ones and their asymmetries by more.", "Any hyperfine field from the 4f moments of Er is left out.", "The remaining notes are on the crystal's structure and ground state.", "Er is calculated as trivalent, with its 4f electrons held in the core, so their moment and levels are left out. Its PAW file is pslibrary's, regenerated with an added f projector that was set by agreement with VASP."], "caution": "Some of these results are doubtful; see the notes after them.", "values": {"sites": {"Er": {"Vzz_1e21_V_per_m2": null}, "Ru": {"Vzz_1e21_V_per_m2": 6.28, "asymmetry": 0.24, "Vzz_axis": "at 20° to its shortest bond (to Si)", "isotope": "101Ru", "quadrupole_coupling_size_MHz": 69.8, "highest_NQR_line_MHz": 20.7}, "Si": {"Vzz_1e21_V_per_m2": 2.21, "asymmetry": 0.32}}}, "structure": {"cell": {"a": 6.917, "b": 4.292, "c": 7.029}, "sites": [["Er", "4c", 0.0138, 0.25, 0.1878], ["Ru", "4c", 0.3465, 0.25, 0.934], ["Si", "4c", 0.1962, 0.25, 0.6064]], "relaxed_in": "r²SCAN", "starting_structure": "a calculated one from the Materials Project"}, "ground_state": {"method": "r²SCAN", "program": "our DFT code", "energy_above_hull_meV_per_atom": 0, "magnetic_order_without_4f_moments": "none"}, "notes_on_the_results": {"notes": ["In 10²¹ V/m², Vzz comes out as +7.67 (asymmetry 0.69) at Er. That isn't given as a value, since the 4f electrons are frozen as a round shell, which leaves out their own gradient.", "By Löwdin's projections, Ru's d orbitals hold 7.53 electrons, and dxy + dx²−y² − (dxz + dyz)/2 − dz² is +0.06, with z along the axis of Vzz. These counts move charge from anions to cations, so they compare only between sites with like neighbours, and to about 0.03 electron. A positive imbalance makes Vzz more positive, but uneven p orbitals, which aren't counted, often outweigh it.", "At Si, a coarser mesh of k-points may change the gradient by up to a quarter, or by 0.04 × 10²¹ V/m² where it is small.", "The remaining notes are on the crystal's structure and ground state.", "Learned potentials relaxed some other structures of this formula and put them higher, and DFT didn't calculate them, so one may still be lower."]}, "run_times": {"this_property": ["Our DFT code, r²SCAN single point with electric field gradients (12 atoms, 924 k-points): 16 s on 16 vCPUs (AMD EPYC).", "Our DFT code, r²SCAN single point with electric field gradients (12 atoms, 400 k-points): 26 s on 4 vCPUs (AMD EPYC).", "Our DFT code, r²SCAN single point (12 atoms, 400 k-points): 39 s on 4 vCPUs (AMD EPYC).", "Together these used 8.6 vCPU-minutes."]}}